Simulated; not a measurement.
{"formula": "ReIr", "space_group": "P-6m2", "property": "optical response and colour of a metal", "method": {"name": "r²SCAN", "program": "dft", "known_error": "In our tests on 21 metals, its reflectance near 633 nm missed the measured one by 4 percentage points in the median, but by 19 to 28 in copper, TiN and AuAl₂, and in an earlier test by 38 in VN."}, "notes": ["The spectrum is that of independent particles, without local fields or spin–orbit coupling. The free electrons' damping isn't calculated, but taken as 0.1 eV. The transitions between bands are smeared by 0.1 eV, and their lifetimes, which would smooth peaks and dips, are left out.", "A reflectance is a flat surface's at normal incidence, and the colour is that of its mirror reflection in daylight. They and ε are means over polarisations. The film is free-standing and has that mean ε, and the sunlight is AM1.5G. The sphere is far smaller than the wavelength, and a value for a range is a mean over photon energy. The dip is the lowest clear local minimum from 390 to 750 nm, and its place is only rough.", "The lowest plasmon is taken as the first energy at which ε₁ rises through zero with an ε₂ under 2, or under 5 if that zero is sharp. The strongest peak of energy loss can lie far higher. Over 8 eV ε₁ often grazes zero, so the plasmon can be many eV wide, and another zero could have counted. Its energy hasn't been tested against measurement."], "structure": {"cell": {"a": 2.751, "c": 4.374}, "sites": [["Re", "1a", 0, 0, 0], ["Ir", "1d", "1/3", "2/3", 0.5]], "relaxed_in": "r²SCAN", "starting_structure": "a calculated one from the Materials Project"}, "values": {"unscreened_plasma_energy_of_free_electrons_eV": 7.67, "least_unscreened_plasma_energy_over_polarisations_eV": 7.42, "polarisation_of_plasmon_and_onset": "none, as they are those of the mean ε", "lowest_plasmon_eV": 14.31, "interband_onset_eV": null, "reflectance_percent": {"450 nm": 68, "550 nm": 58, "633 nm": 52, "650 nm": 51}, "permittivity_at_633_nm": {"ε1": 18, "ε2": 23}, "dip_in_reflectance": {"wavelength_nm": 720, "reflectance_percent": 49}, "interband_ε2": {"0.5 eV": 16, "0.75 eV": 19, "1 eV": 23, "1.25 eV": 21, "1.5 eV": 20, "2 eV": 23, "3 eV": 30, "5 eV": 15}, "colour_CIELAB": {"L*": 81, "a*": -3, "b*": -9, "C*": 9}, "sunlight_absorbed_by_an_opaque_piece_percent": 37, "daylight_through_a_10_nm_film_percent": 11, "width_of_hyperbolic_range_eV": 0.0, "absorption_of_a_small_sphere_in_water_um2_per_um3": {"400 to 700 nm": 5.9, "700 to 1350 nm": 5.2}, "mean_interband_ε2_from_800_to_2500_nm": 20}, "ground_state": {"method": "r²SCAN", "program": "dft", "energy_above_hull_meV_per_atom": 107, "magnetic_order": "none"}, "notes_on_the_results": {"notes": ["The free electrons' plasma energy is 7.67 eV (7.4 across c and 8.2 along c). The mean ε₁ first rises through zero at 1.41 eV, but with an ε₂ of 23 that is too damped to count as a plasmon. The lowest zero that is sharp, or has little loss, is the plasmon at 14.31 eV.", "Up to 8 eV, the mean ε₂ of the transitions between bands has local peaks of 57 at 2.5 eV and 27 at 4.1 eV. It is already over 1 at 0.3 eV, the lowest energy that is looked at, so no onset is given. A clear window, in which it stays under 1 just above the plasmon, is looked for only where the plasmon lies under 5 eV.", "At 633 nm, depending on the polarisation, it reflects 50% across c and 54% along c, a contrast of 3 points by the unrounded values.", "Between 0.5 and 5 eV, a small sphere of it in water absorbs with its most prominent peak at 1.60 eV, where its cross-section for each volume is 6.6 μm² per μm³ and ε is 1.6 + 23i for the polarisation that absorbs most. By 5 eV that cross-section has risen further, to 28. The sphere's plasmon needs ε₁ near −3.5 and a small ε₂.", "From 1.34 eV to 1.55 eV, ε₁ is negative for one polarisation and positive for another, and that is the widest of several such stretches. But to count as hyperbolic it has to be larger in size than ε₂ in both, and no such range is 0.05 eV wide. Within that stretch it comes nearest at 1.43 eV, where ε is 3.3 + 21i across c and −3.9 + 25i along c.", "The remaining notes are on the crystal's structure and ground state.", "The crystal lies 107 meV per atom above another structure of this formula, one from OQMD in space group Pmma."]}, "run_times": {"this_property": ["r²SCAN single point with independent-particle optics (2 atoms, 2,560 k-points, 38 bands, k·p interpolation between the k-points): 22 s on 4 vCPUs (Intel Xeon)."]}}